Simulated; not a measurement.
{"formula": "CuNbN2", "space_group": "R-3m", "property": "elastic stiffness", "method": {"name": "r²SCAN, from the stresses under strains of about 1% with the atoms relaxed, at 0 K", "program": "dft", "known_error": "In our tests of r²SCAN on semiconductors and insulators without moments, the bulk modulus was typically 6% from the measured one (167 crystals), and the shear modulus 4%, mostly too high (57)."}, "notes": ["The constants are the independent ones, in Voigt's notation, with x along a and y in the plane of a and b.", "The first three moduli are a polycrystal's, as Hill's means of Reuss's and Voigt's bounds, and they give the sound speeds and the Debye temperature. The hydrostatic bulk modulus is a single crystal's, in the limit of zero pressure. The minimum conductivity is Cahill's estimate of what vibrations alone would carry in the same solid fully disordered, at high temperature, and isn't the crystal's.", "An elastically stable crystal can still have unstable vibrations."], "caution": "Some of these results are doubtful; see the notes after them.", "values": {"bulk_modulus_GPa": 211, "shear_modulus_GPa": 62.2, "young_modulus_GPa": 170, "poisson_ratio": 0.37, "elastically_stable": true, "elastic_constants_GPa": {"C11": 368, "C12": 94.6, "C13": 125, "C33": 502, "C44": 14.6, "C14": -0.1}, "density_g_per_cm3": 6.18, "hydrostatic_bulk_modulus_GPa": 208, "bulk_modulus_bounds_GPa": [208, 214], "shear_modulus_bounds_GPa": [31.6, 92.8], "universal_anisotropy_index": 9.7, "bulk_over_shear_modulus": 3.4, "young_moduli_along_x_y_z_GPa": [325, 325, 434], "linear_compressibilities_along_x_y_z_per_TPa": [1.87, 1.87, 1.06], "longitudinal_sound_speed_km_per_s": 6.9, "transverse_sound_speed_km_per_s": 3.17, "mean_sound_speed_km_per_s": 3.57, "debye_temperature_K": 460, "minimum_lattice_thermal_conductivity_W_per_m_K": 1.4}, "structure": {"cell": {"a": 3.145, "c": 17.35}, "sites": [["Cu", "3a", 0, 0, 0], ["Nb", "3b", 0, 0, 0.5], ["N", "6c", 0, 0, 0.1058]], "relaxed_in": "r²SCAN", "starting_structure": "a calculated one from the Materials Cloud three-dimensional crystals database, as copied in the data set Massive Atomic Diversity"}, "ground_state": {"method": "r²SCAN", "program": "dft", "energy_above_hull_meV_per_atom": 137, "magnetic_order": "none"}, "notes_on_the_results": {"notes": ["The crystal is so anisotropic that its polycrystal's shear modulus, and what follows from that, is only a rough guide.", "The remaining notes are on the crystal's structure and ground state.", "In r²SCAN, a gap as narrow as this crystal's is often half the real one, or less."]}, "run_times": {"this_property": ["r²SCAN relaxation in a fixed cell for the elastic constants, 4 runs (4 atoms, 23×23×23 k-mesh): from 82 s (3 steps) to 1.8 min (4 steps) on 16 vCPUs (AMD EPYC), summing to 6.1 min."]}}